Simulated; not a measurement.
{"formula": "CsMgAlF6", "space_group": "Imma", "property": "orbital make-up of the electronic states", "method": {"name": "r²SCAN, with Löwdin's projections of the states", "program": "our DFT code", "known_error": "In our tests on 61 crystals, our DFT code and VASP agreed within 0.05 eV on a centre and 1 point on a share nine times in ten, but another choice of orbitals often changes a share by 10 to 60% of itself, and typically moves a centre by 0.1 eV, or by 0.3 for an early metal's d and 0.7 for a metal's p."}, "notes": ["Our DFT code projects the states on free atoms' orbitals, made orthogonal by Löwdin's method, and our own script averages over energy, so counts and shares are approximate.", "A shell's centre is the mean energy of the middle 80% of its filled states, over all its element's atoms, and its marks are the means around their 10% and 90% points. Its count includes its share of the bonds, so a formally empty shell has one too.", "What a shell has below the lowest energy that is counted, as in the 2s bands of N, O and F, is left out, so its count can be short.", "Energies are from the valence-band top, and states are counted down to −12 eV, or −17 for Cs 5p. A shell may have gaps between its marks, so its centre is a mean and needn't be a level. Weight in a distant band can pull a mark far out, and the centre too.", "The shares of the highest filled and the lowest empty state are means over any states that are degenerate with them. Those within 0.3 eV can differ, since a flatter band nearby can outweigh that state.", "The empty d shell of Cs isn't projected on, so the other atoms' shares take in part of that weight.", "These states are calculated without spin–orbit coupling, which would split Cs 5p.", "The remaining notes are on the crystal's structure and ground state.", "The gap of a halide in r²SCAN is typically 25 to 35% too narrow, by our tests."], "caution": "Some of these results are doubtful; see the notes after them.", "values": {"filled_shells": {"Cs 5p": {"electrons_per_atom": 5.9, "centre_eV": -4.38, "lower_mark_eV": -4.7, "upper_mark_eV": -3.1}, "Al 3p": {"electrons_per_atom": 0.5, "centre_eV": -3.54, "lower_mark_eV": -4.8, "upper_mark_eV": -1.9}, "F 2p": {"electrons_per_atom": 5.8, "centre_eV": -1.72, "lower_mark_eV": -3.9, "upper_mark_eV": -0.3}}, "shares_within_0.3_eV_of_the_valence_band_top_percent": {"F 2p": 98, "the rest": 2}, "shares_within_0.3_eV_of_the_conduction_band_bottom_percent": {"F 2p": 1, "Al 3p": 1, "the rest": 98}, "shares_of_the_highest_filled_state_percent": {"F 2p": 100}, "shares_of_the_lowest_empty_state_percent": {"the rest": 100}}, "structure": {"cell": {"a": 7.031, "b": 7.194, "c": 10.046}, "sites": [["Cs", "4e", 0, 0.25, 0.6246], ["Mg", "4a", 0, 0, 0], ["Al", "4c", 0.25, 0.25, 0.25], ["F", "4e", 0, 0.25, 0.3026], ["F", "4e", 0, 0.25, 0.9242], ["F", "16j", 0.2027, 0.0731, 0.1289]], "relaxed_in": "r²SCAN", "starting_structure": "a calculated one from the Materials Project"}, "ground_state": {"method": "r²SCAN", "program": "our DFT code", "energy_above_hull_meV_per_atom": 0, "magnetic_order": "none"}, "notes_on_the_results": {"notes": ["The highest energy at which Cs 5p holds most of the states is −4.20 eV, with no empty range between that and the next filled states.", "The rest of the states lies in shells that aren't named, such as most elements' outer s, or in no orbital, as between the atoms. At the conduction-band bottom it is so large that the named shells are a poor description. Most metals' empty p shells aren't projected on, so their neighbours' counts and shares take in part of that weight."]}, "run_times": {"this_property": ["Our DFT code, r²SCAN single point with density of states (18 atoms, 5×5×5 k-mesh, 10×10×10 k-mesh for the density of states): 37 s on 16 vCPUs (Intel Xeon)."]}}